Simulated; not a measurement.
{"material": "ZrO2 with Al on 12.5% of the cation sites and compensating vacancies on 3.12% of the O sites, as a (001) film at 0% biaxial strain", "series": ["ZrO2 with 2n Al on cation sites and n anion vacancies, in a cell of 32 formula units, as a (001) film at 0% strain: the number n changes", "Fluorite oxides with 4 Al on cation sites and 2 anion vacancies, in a cell of 32 formula units, as a (001) film at 0% strain: the host changes", "ZrO2 with 4 X on cation sites and 2 anion vacancies, in a cell of 32 formula units, as a (001) film at 0% strain: the element X changes", "ZrO2 with 4 Al on cation sites and 2 anion vacancies, in a cell of 32 formula units, as a (001) film: the strain changes"], "method": "Plane-wave PAW DFT in our DFT code, with static nuclei, in a neutral periodic cell of 32 formula units, Zr28Al4O62. Structures were searched with the learned potential PET-MAD, which also proposed the steps, and relaxed on r²SCAN+rVV10's forces at the k-point (¼, ¼, ¼). Values in r²SCAN, PBEsol and LDA are each relaxed again in that functional, on its own lattice, and HSE06's are single points on the r²SCAN+rVV10 structures. Energies, gaps and charges are taken on four k-points that include Γ, after a search for lower electronic states, which also tries spin in the main method, and in the others if the gap is narrow. A gap is between the last filled and the first empty level there, a defect's included. The smooth cutoff is centred at 570 eV, or 510 eV in HSE06. The film is a bulk cell with no surfaces, whose plane is held at this strain from the same composition's stress-free polar phase (positive is tensile). It can stretch and shear out of that plane. The polar phase's long axis is a, its polar and spacer layers alternate along b, and its polar axis is c. Space groups are those of the pure oxides. Each phase was tested for a plateau by relaxing its atoms further, towards 0.001 eV/Å, and then its cell if they moved, and any fall of over 0.5 meV per formula unit was kept. The cations are in one fixed quasi-random arrangement. Coordinations are Hoppe's effective ones, with their weighted bond lengths. PET-MAD tried each compensating vacancy or guest anion on each site in turn, separately in each stress-free phase. With several such vacancies that reaches only a few of their arrangements, so a phase's lowest one may lie several to tens of meV per formula unit under the one that is given. The search for the tetragonal phase leans against forms in which Hf and Zr lose their eighth bond, and of two searches for a sevenfold phase, one that keeps it whole is preferred to one that half collapses. Each rival phase is clamped to the same plane, in the lowest of the orientations that fit it best. The polar phase has the film's named orientation, and is listed again in its own lowest one, which is the fair match for its rivals. Lattices are in the first one's axes. The orientations that are tried follow the pure phase's shape and symmetry, so with dopants or vacancies an untried one can lie lower. The other methods keep the main one's orientations, which needn't be their lowest, as the functionals differ in how far they favour a denser one. A phase that wasn't found may last in an orientation that fits less well. Two cells' levels are lined up by the mean electrostatic potential at their O atoms. There is no vibrational, surface or interface energy.", "known_errors": ["The checks against measurements give mean differences, for r²SCAN+rVV10 unless another method is named. Our marks were set beforehand. A value's is in brackets, and changes between compositions or stresses have to be within 50% of their size, with 80% going the right way.", "The polar phase's lattice constants, against measured ones of HfO2 with Ce, Y or Zr and of ZrO2: 0.6% off on 16 values (mark 1%). This met our marks.", "The HSE06 gap, against a film of Hf0.5Zr0.5O2: 6% too high on 1 value (mark 10%). This met our marks.", "The tetragonal phase's energy over the monoclinic's at 0 K, against the heats of that change in hot HfO2 and ZrO2: 28% too high on 2 values (mark 30%); the change is 98% off. This missed our marks.", "Whether the dopants with which one lab found a high remanent polarisation (Y, La, Sr, Ba, Nd, Sm and Er) favour polar over monoclinic HfO2, at 6.25%, more than those with a low one (Al, Ga, In, Mg, Co and Ni): 42 of 42 pairs go the right way. This met our marks. The order within either group wasn't tested.", "Which way HfO2's phases move with more Y, Sr, Ba, Mg or Ce, against experiment: 5 of 6 go the right way. This met our marks. The wrong one is Mg's.", "Other dopants weren't checked, nor the effects of vacancies or strain.", "VASP's r²SCAN+rVV10 differs by 6% on 23 energies (of 36 meV per formula unit on average).", "In undoped crystals, on 33 energies (of 47 meV per formula unit on average), the differences from the RPA are 6% for r²SCAN+rVV10, 33% for r²SCAN, 13% for PBEsol, 35% for LDA and 50% for HSE06.", "A doped cell's stress-free phases are searched twice, the second time harder. So a lower form may remain.", "Another quasi-random arrangement of the dopants changed 84 energies between phases by 24% on average, and 28 meV per formula unit at most."], "doubts": ["Some of these results are doubtful; see the notes after them."], "energy_over_the_monoclinic_phase_meV_per_formula_unit": {"antipolar orthorhombic (Pbca)": {"r²SCAN+rVV10": 56.1, "r²SCAN": 72.7, "PBEsol": 69.0, "LDA": 51.5, "HSE06": 84.5, "methods_agree_on_the_sign": "yes"}, "tetragonal (P4₂/nmc)": {"r²SCAN+rVV10": -12.5, "r²SCAN": 0.8, "PBEsol": 8.5, "LDA": -13.5, "HSE06": 11.4, "methods_agree_on_the_sign": "no"}, "best-oriented polar": {"r²SCAN+rVV10": 16.5, "r²SCAN": 24.5, "PBEsol": 33.0, "LDA": 21.7, "HSE06": 33.8, "methods_agree_on_the_sign": "yes"}}, "lowest_of_these": {"r²SCAN+rVV10": "tetragonal", "r²SCAN": "monoclinic or tetragonal (within 2 meV)", "PBEsol": "monoclinic", "LDA": "tetragonal", "HSE06": "monoclinic"}, "phases": {"polar orthorhombic (Pca2₁)": {"search": "PET-MAD relaxed 1 start, of which 0 kept this phase, and r²SCAN+rVV10 refined 1.", "not_found": "In r²SCAN+rVV10 it distorted past our own limits for counting it as that phase, or changed its variant. It ended 0.36 Å rms from the pure polar phase, with 7 atoms over 0.7 Å from its sites, and 33% of the way to the monoclinic phase. That end lies at +12.6 meV per formula unit from the monoclinic phase."}, "monoclinic (P2₁/c)": {"search": "PET-MAD relaxed 18 starts, of which 18 kept this phase, and r²SCAN+rVV10 refined 3.", "r²SCAN+rVV10": {"a_b_c_A": [5.243, 5.027, 5.242], "angles_deg": [98.8, 88.3, 90.0], "volume_per_cation_site_A3": 34.12, "by_element": {"Al": {"coordination": 5.4, "bond_A": 1.92, "bader_charge_e": 2.6}, "Zr": {"coordination": 6.4, "bond_A": 2.128, "bader_charge_e": 2.67}, "O": {"coordination": 3.2, "bond_A": 2.095, "bader_charge_e": -1.37}}, "mean_stress_in_the_plane_GPa": 0.7}, "r²SCAN": {"a_b_c_A": [5.267, 5.037, 5.266], "angles_deg": [98.9, 88.2, 90.0]}, "PBEsol": {"a_b_c_A": [5.225, 5.019, 5.248], "angles_deg": [99.0, 88.3, 90.0]}, "LDA": {"a_b_c_A": [5.17, 4.984, 5.202], "angles_deg": [98.9, 88.5, 90.0]}, "gap_eV": {"r²SCAN+rVV10": 4.19, "r²SCAN": 4.19, "PBEsol": 3.65, "LDA": 3.66, "HSE06": 5.28}, "lowest_sites_found": [{"what": "anion vacancy", "bonded_sites": ["Al", "Zr", "Zr", "Zr"], "nearest_dopant_A": 2.2, "nearest_vacancy_A": 5.2}, {"what": "anion vacancy", "bonded_sites": ["Al", "Al", "Zr", "Zr"], "nearest_dopant_A": 2.1, "nearest_vacancy_A": 5.2}]}, "antipolar orthorhombic (Pbca)": {"search": "PET-MAD relaxed 18 starts, of which 18 kept this phase, and r²SCAN+rVV10 refined 2.", "r²SCAN+rVV10": {"a_b_c_A": [5.243, 5.027, 5.005], "angles_deg": [90.4, 91.2, 90.0], "volume_per_cation_site_A3": 32.97, "by_element": {"Al": {"coordination": 5.0, "bond_A": 1.9, "bader_charge_e": 2.59}, "Zr": {"coordination": 6.6, "bond_A": 2.141, "bader_charge_e": 2.68}, "O": {"coordination": 3.2, "bond_A": 2.102, "bader_charge_e": -1.38}}, "mean_stress_in_the_plane_GPa": 0.8}, "r²SCAN": {"a_b_c_A": [5.267, 5.037, 5.016], "angles_deg": [90.4, 91.3, 90.0]}, "PBEsol": {"a_b_c_A": [5.225, 5.019, 4.999], "angles_deg": [90.4, 91.2, 90.0]}, "LDA": {"a_b_c_A": [5.17, 4.984, 4.965], "angles_deg": [90.4, 91.1, 90.0]}, "gap_eV": {"r²SCAN+rVV10": 3.85, "r²SCAN": 3.86, "PBEsol": 3.44, "LDA": 3.47, "HSE06": 4.98}, "lowest_sites_found": [{"what": "anion vacancy", "bonded_sites": ["Al", "Zr", "Zr"], "nearest_dopant_A": 2.1, "nearest_vacancy_A": 3.0}, {"what": "anion vacancy", "bonded_sites": ["Al", "Zr", "Zr"], "nearest_dopant_A": 2.1, "nearest_vacancy_A": 3.0}]}, "tetragonal (P4₂/nmc)": {"search": "PET-MAD relaxed 17 starts, of which 17 kept this phase, and r²SCAN+rVV10 refined 2.", "r²SCAN+rVV10": {"a_b_c_A": [5.243, 5.027, 5.061], "angles_deg": [89.4, 89.4, 90.0], "volume_per_cation_site_A3": 33.34, "by_element": {"Al": {"coordination": 4.2, "bond_A": 1.821, "bader_charge_e": 2.58}, "Zr": {"coordination": 6.5, "bond_A": 2.144, "bader_charge_e": 2.69}, "O": {"coordination": 3.0, "bond_A": 2.088, "bader_charge_e": -1.38}}, "mean_stress_in_the_plane_GPa": 1.9, "rms_shift_from_the_pure_phase_A": 0.39, "share_of_Hf_and_Zr_with_eight_bonds_of_those_that_vacancies_allow": 0.48}, "r²SCAN": {"a_b_c_A": [5.267, 5.037, 5.072], "angles_deg": [89.2, 89.4, 90.0]}, "PBEsol": {"a_b_c_A": [5.225, 5.019, 5.052], "angles_deg": [89.4, 89.3, 90.0]}, "LDA": {"a_b_c_A": [5.17, 4.984, 5.015], "angles_deg": [89.4, 89.3, 90.0]}, "gap_eV": {"r²SCAN+rVV10": 4.29, "r²SCAN": 4.3, "PBEsol": 3.79, "LDA": 3.78, "HSE06": 5.42}, "lowest_sites_found": [{"what": "anion vacancy", "bonded_sites": ["Al", "Al", "Zr", "Zr"], "nearest_dopant_A": 2.1, "nearest_vacancy_A": 3.3}, {"what": "anion vacancy", "bonded_sites": ["Al", "Zr", "Zr", "Zr"], "nearest_dopant_A": 2.1, "nearest_vacancy_A": 3.3}]}, "best-oriented polar": {"search": "PET-MAD relaxed 18 starts, of which 17 kept this phase, and r²SCAN+rVV10 refined 1.", "r²SCAN+rVV10": {"a_b_c_A": [5.243, 5.027, 5.038], "angles_deg": [90.1, 91.0, 90.0], "volume_per_cation_site_A3": 33.19, "by_element": {"Al": {"coordination": 5.1, "bond_A": 1.89, "bader_charge_e": 2.59}, "Zr": {"coordination": 6.3, "bond_A": 2.126, "bader_charge_e": 2.68}, "O": {"coordination": 3.1, "bond_A": 2.088, "bader_charge_e": -1.38}}, "mean_stress_in_the_plane_GPa": -1.5}, "r²SCAN": {"a_b_c_A": [5.267, 5.037, 5.049], "angles_deg": [90.0, 91.1, 90.0]}, "PBEsol": {"a_b_c_A": [5.225, 5.019, 5.031], "angles_deg": [90.1, 91.0, 90.0]}, "LDA": {"a_b_c_A": [5.17, 4.984, 4.992], "angles_deg": [90.2, 90.8, 90.0]}, "gap_eV": {"r²SCAN+rVV10": 4.25, "r²SCAN": 4.29, "PBEsol": 3.76, "LDA": 3.78, "HSE06": 5.37}}, "non-polar orthorhombic (Pbcn)": {"not_found": "It wasn't found without stress, so it wasn't tried as a film."}}, "r²SCAN+rVV10_structure_of_the_polar_start's_end": {"cell_A": [[10.485, 0.0, 0.0], [0.0, 10.053, 0.0], [0.368, -0.053, 10.12]], "fractional_positions": {"Al": "0.9985 0.9946 0.0118; 0.2076 0.5013 0.2646; 0.5372 0.4903 0.5106; 0.5088 0.7024 0.7161", "Zr": "0.0208 0.0115 0.4991; 0.9903 0.2354 0.2381; 0.9760 0.2318 0.7573; 0.0242 0.5171 0.9952; 0.0090 0.4846 0.5177; 0.9981 0.7484 0.2525; 0.9886 0.7519 0.7440; 0.2367 0.0155 0.2322; 0.2311 0.0279 0.7665; 0.2600 0.2906 0.0335; 0.2700 0.2488 0.4972; 0.2502 0.5214 0.7376; 0.2678 0.7399 0.0016; 0.2514 0.7254 0.4712; 0.4949 0.9901 0.0228; 0.5095 0.0007 0.4977; 0.4906 0.2601 0.2564; 0.4711 0.2476 0.7537; 0.5311 0.5200 0.9858; 0.4848 0.7303 0.2520; 0.7359 0.0085 0.2412; 0.7081 0.0032 0.7605; 0.7597 0.2602 0.0165; 0.7651 0.2321 0.4955; 0.7363 0.5122 0.2567; 0.7436 0.5089 0.7376; 0.7765 0.7459 0.9978; 0.7643 0.7524 0.5056", "O": "0.1369 0.1436 0.1151; 0.1194 0.1370 0.3690; 0.1286 0.1539 0.6257; 0.0637 0.0777 0.8690; 0.0934 0.3961 0.1624; 0.1811 0.4044 0.4234; 0.0725 0.4089 0.6925; 0.2004 0.4446 0.9238; 0.1502 0.6338 0.1348; 0.0909 0.6192 0.3768; 0.1407 0.6394 0.6215; 0.1207 0.6751 0.8761; 0.0935 0.8924 0.1173; 0.1631 0.8800 0.3711; 0.1100 0.8940 0.6523; 0.3855 0.1355 0.1210; 0.3665 0.1082 0.3721; 0.3761 0.0954 0.6304; 0.2966 0.1803 0.8645; 0.3323 0.3792 0.1963; 0.4416 0.3531 0.4348; 0.3211 0.3515 0.6658; 0.4380 0.3606 0.9276; 0.4080 0.6359 0.0909; 0.3258 0.6195 0.3266; 0.3981 0.6138 0.5955; 0.3823 0.6428 0.8426; 0.3480 0.8705 0.1434; 0.4127 0.8417 0.4248; 0.3289 0.9096 0.8946; 0.6337 0.1337 0.1161; 0.6169 0.1415 0.3720; 0.6276 0.1324 0.6248; 0.5503 0.1058 0.8669; 0.5938 0.3955 0.1491; 0.6841 0.4004 0.4265; 0.5726 0.4045 0.6732; 0.6947 0.4101 0.9090; 0.6482 0.6438 0.1237; 0.5821 0.6103 0.3708; 0.6398 0.6257 0.6089; 0.6234 0.6507 0.8543; 0.5750 0.9017 0.1864; 0.6747 0.9020 0.4198; 0.5471 0.8728 0.6685; 0.6620 0.8983 0.9367; 0.8898 0.1010 0.1075; 0.8683 0.1013 0.3655; 0.8833 0.0986 0.6207; 0.8082 0.1437 0.8575; 0.8320 0.3442 0.1834; 0.9353 0.3348 0.4157; 0.8368 0.3502 0.6550; 0.9485 0.3385 0.9365; 0.8991 0.6104 0.1265; 0.8475 0.6223 0.3734; 0.8908 0.6173 0.6234; 0.8764 0.6093 0.8722; 0.8343 0.8465 0.1733; 0.9317 0.8478 0.4312; 0.8169 0.8464 0.6825; 0.9270 0.8623 0.9172"}}, "notes_on_the_results": {"doubts": ["The cell that is listed as tetragonal is so only on average. It has distorted with the cell's own period, and only 48% of the Hf and Zr that could have eight bonds keep them. An undistorted tetragonal phase would lie higher.", "The cell that is listed as the best-oriented polar phase is strongly distorted, and lies 32% of the way to the tetragonal phase."]}, "run_times": ["one phase's search with PET-MAD, and its r²SCAN+rVV10 relaxations in our DFT code, 3 runs (94 atoms): 1,793 to 3,321 s each on 4 vCPUs (AMD EPYC).", "one phase's search with PET-MAD, and its r²SCAN+rVV10 relaxations in our DFT code, 7 runs (94 atoms): 855 to 3,482 s each on 8 vCPUs (AMD EPYC).", "tighter r²SCAN+rVV10 relaxations of the phases in our DFT code, 6 runs (94 atoms): 54 to 361 s each on 8 vCPUs (AMD EPYC 9755, Intel Xeon).", "one phase's r²SCAN+rVV10 relaxations in our DFT code as a clamped film, with starts and steps from PET-MAD, 5 runs (94 atoms): 90 to 319 s each on 8 vCPUs (AMD EPYC 9755).", "r²SCAN+rVV10 single points in our DFT code, with a search for lower electronic states and Bader charges (94 atoms): 952 s on 8 vCPUs (AMD EPYC 9755).", "the phases, bands and saddle relaxed again in r²SCAN, in our DFT code, with steps from PET-MAD (94 atoms): 239 s on 8 vCPUs (AMD EPYC 9755).", "tighter r²SCAN relaxations of the phases in our DFT code (94 atoms): 237 s on 8 vCPUs (AMD EPYC 9755).", "r²SCAN single points in our DFT code, with a search for lower electronic states (94 atoms): 292 s on 8 vCPUs (AMD EPYC 9755).", "the phases, bands and saddle relaxed again in PBEsol, in our DFT code, with steps from PET-MAD (94 atoms): 166 s on 8 vCPUs (AMD EPYC 9755).", "tighter PBEsol relaxations of the phases in our DFT code (94 atoms): 172 s on 8 vCPUs (AMD EPYC 9755).", "PBEsol single points in our DFT code, with a search for lower electronic states (94 atoms): 71 s on 8 vCPUs (AMD EPYC 9755).", "the phases, bands and saddle relaxed again in LDA, in our DFT code, with steps from PET-MAD (94 atoms): 221 s on 8 vCPUs (AMD EPYC 9755).", "tighter LDA relaxations of the phases in our DFT code (94 atoms): 168 s on 8 vCPUs (AMD EPYC 9755).", "LDA single points in our DFT code, with a search for lower electronic states (94 atoms): 115 s on 8 vCPUs (AMD EPYC 9755).", "HSE06 single points in our DFT code, with a search for lower electronic states (94 atoms): 27 s on one H100."]}